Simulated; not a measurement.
{"formula": "CsKGeSe2S", "space_group": "C2/m", "property": "electric field gradients and quadrupole couplings", "method": {"name": "r²SCAN+rVV10", "program": "dft", "known_error": "In our tests on 74 crystals, 83 quadrupole couplings of various elements lay typically 10% from the measured ones, and within 25% four times in five, though small ones can be far off."}, "notes": ["The gradients are for atoms at rest. Vzz is the tensor's principal value of largest size. A coupling is the size of eQVzz/h, for the isotope's tabulated quadrupole moment Q (Stone, IAEA, INDC(NDS)-0833, 2021). A site's number counts its element's sites in the structure's order.", "The remaining notes are on the crystal's structure and ground state.", "The gap in r²SCAN+rVV10 is typically 20 to 30% too narrow, by our tests."], "caution": "Some of these results are doubtful; see the notes after them.", "values": {"sites": {"Cs": {"Vzz_1e21_V_per_m2": 4.94, "asymmetry": 0.59, "isotope": "133Cs", "quadrupole_coupling_size_MHz": 0.41, "highest_NQR_line_MHz": 0.085}, "K": {"Vzz_1e21_V_per_m2": 0.68, "asymmetry": 0.47, "Vzz_axis": "at 49° to its shortest bond (to Se)", "isotope": "39K", "quadrupole_coupling_size_MHz": 0.996, "highest_NQR_line_MHz": 0.516}, "Ge": {"Vzz_1e21_V_per_m2": -7.99, "asymmetry": 0.84, "isotope": "73Ge", "quadrupole_coupling_size_MHz": 37.9, "highest_NQR_line_MHz": 5.94}, "Se1": {"Vzz_1e21_V_per_m2": 40.1, "asymmetry": 0.14}, "Se2": {"Vzz_1e21_V_per_m2": 39.6, "asymmetry": 0.07}, "S": {"Vzz_1e21_V_per_m2": -14.4, "asymmetry": 0.53, "isotope": "33S", "quadrupole_coupling_size_MHz": 24.2, "highest_NQR_line_MHz": 12.7}}}, "structure": {"cell": {"a": 13.988, "b": 7.047, "c": 10.175, "beta": 128.3}, "sites": [["Cs", "4i", 0.2077, 0, 0.8279], ["K", "4i", 0.4171, 0, 0.6437], ["Ge", "4i", 0.1211, 0, 0.1871], ["Se", "4i", 0.1164, 0, 0.4081], ["Se", "4i", 0.311, 0, 0.2542], ["S", "4g", 0, 0.2389, 0]], "relaxed_in": "r²SCAN+rVV10", "starting_structure": "a calculated one from the Open Quantum Materials Database"}, "ground_state": {"method": "r²SCAN+rVV10", "program": "dft", "energy_above_hull_meV_per_atom": 5, "magnetic_order": "none"}, "notes_on_the_results": {"notes": ["Where the asymmetry is near 1, Vzz's sign and axis say little."]}, "run_times": {"this_property": ["r²SCAN+rVV10 single point with electric field gradients (12 atoms, 108 k-points): 6 s on 16 vCPUs (AMD EPYC)."]}}